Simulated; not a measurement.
{"material": "amorphous SiO₂/largely crystalline HfO₂ with an oxide layer of 50% Sm and 50% Sr", "family": "dipole layers between amorphous silica and largely crystalline hafnia", "design": {"dopant": "Sm", "codopant": "Sr", "share": 50}, "added_cations_1e14_per_cm2": {"Sm": 3.63, "Sr": 3.63}, "method": "Learned potentials made this structure. NEP89 quenched the two films, and PET-MAD relaxed them, and then, with every mass set to 25 u, melted the middle of the stack at 5000 K, held it at 3200 K for 4.5 ps, cooled it to 1400 K in 9 ps and then to 100 K, and relaxed it. r²SCAN in our DFT code at 500 eV (PAW, Γ point, dipole correction) then relaxed it for up to 12 steps, towards 0.12 eV/Å. Atoms tagged 0 stayed where the potentials put them, and those tagged 2 moved as one body. The undoped stacks' and crystalline oxides' values were calculated beforehand in our DFT code, with the same PAW files. A threshold shift is the vacuum step of a blank, which is the same stack with a layer of HfO₂, less this stack's. The learned potential is poor for open 4f shells, so it melted Y in place of Sm, and only the DFT relaxation tells the two apart. There Sm is trivalent, with its 4f electrons held in the core, so their levels are left out of the gap.", "check_against_measurements": "This method missed its check: for six elements, differences between mean shifts were 0.32 V off, where 0.25 was allowed and predicting no change gives 0.44. That supports a large change's direction, and not its size. The other quantities are unchecked. No measured shift was compared for Sm. Measured with Sr alone, in other stacks: the most negative of five caps of unknown dose (Kirsch et al., Applied Physics Letters, 2008), whose shifts were 0.25 to 0.6 V in size (Sivasubramani et al., VLSI Symposium 2007).", "limits": "There is no silicon channel, gate metal or fixed charge, and the layer was put at the interface by hand. The potentials have no explicit long-range electrostatics. PET-MAD's energies favour large dipoles more than r²SCAN's do, so it probably exaggerates differences between layers. The slab's free faces can set its gap. The melt's height is fixed by an assumed volume for each oxide, which the added thickness mostly repeats.", "note": "This is one small glass. Its step scatters from glass to glass by 0.6 to 1.2 V, depending on the layer, so only the mean of many is a prediction. A state's shares are as our DFT code divides it among the atoms, and another division would give other shares.", "caution": "Some of these results are doubtful; see the notes after them.", "zero_of_the_shifts": "The blank only adds HfO₂ to HfO₂, which should shift nothing, yet its vacuum step lies 0.26 ± 0.05 V from that of the stack with no layer, for an unknown cause. So the zero of these shifts is unsure by about that much, and those from the blank were mostly more negative than the measured ones.", "threshold_shift_of_all_cells_V": {"mean": -0.923, "standard_error": 0.067, "cells": 128, "mean_from_the_stack_with_no_layer": -0.659}, "r2SCAN": {"vacuum_step_hafnia_less_silica_eV": -0.081, "slab_gap_eV": 3.593, "highest_filled_state_shares": {"Si": 0.0, "O": 0.94, "Hf": 0.06, "Sm": 0.0, "Sr": 0.0}, "lowest_empty_state_shares": {"Si": 0.0, "O": 0.48, "Hf": 0.5, "Sm": 0.0, "Sr": 0.01}, "threshold_shift_V": -1.079, "largest_force_left_eV_per_angstrom": 0.165, "dopants": {"Sm": {"effective_coordination_number": 5.5, "oxygen_bond_angstrom": 2.307, "share_of_its_oxygens_on_Si": 0.47, "share_of_its_oxygens_on_Hf": 0.53}, "Sr": {"effective_coordination_number": 5.02, "oxygen_bond_angstrom": 2.532, "share_of_its_oxygens_on_Si": 0.4, "share_of_its_oxygens_on_Hf": 0.6}}, "Si_O_Si_bridges": 44, "oxygens_on_one_Si": 9, "O_O_bonds": 0}, "structure_from_the_learned_potentials": {"cell_angstrom": [10.5, 10.5, 30.0], "elements": "Si Si O O Si O Si O Si Si O O O O O O Si O O Si O O Si O O O O O Si O O O O Si O O Si Si O O Si O Si Si O O Si Si O O O O O O Si O O O O O O O Si O O Si O Si Si O O Si O O O O O O Hf O Hf O O O Hf O O O O O O O Hf O O Hf O O O Hf O Hf Hf Hf Hf O Hf O Hf Hf O Hf O O O O O Hf O O Hf Hf O O Hf Hf O O O O O O O O O Hf Hf O O O Hf O Hf Hf Sm Sm O Sr Sr Sr O Sr Sm O Sm O O O O O O O", "tags": "010100001110000111011110010011111110011000011100010101100011100111101110222111122111211111221222111121221221211221212112212121111211122211211112111111111111111111", "positions_angstrom": [[4.026, 0.804, 6.462], [8.81, 4.656, 10.758], [7.85, 9.579, 5.616], [8.149, 6.099, 10.287], [6.425, 9.243, 6.373], [7.815, 1.216, 8.829], [9.622, 6.257, 6.291], [5.628, 2.714, 9.109], [4.987, 8.0, 10.992], [2.983, 2.415, 11.13], [2.325, 5.711, 12.074], [0.784, 2.546, 5.771], [5.471, 4.987, 5.822], [0.204, 5.222, 5.59], [9.85, 6.064, 7.91], [6.157, 7.688, 9.928], [7.128, 2.367, 9.661], [1.809, 9.858, 9.785], [6.724, 6.075, 7.883], [6.764, 6.278, 9.482], [10.328, 4.643, 10.152], [3.798, 3.753, 10.625], [2.214, 4.347, 13.05], [9.876, 7.841, 5.944], [8.093, 5.905, 5.781], [6.083, 0.061, 12.586], [2.8, 4.302, 5.71], [1.184, 4.244, 7.783], [5.911, 7.3, 14.006], [7.069, 1.837, 11.19], [1.615, 6.238, 9.406], [2.292, 1.856, 9.785], [0.366, 3.111, 16.005], [4.769, 4.047, 9.366], [5.724, 5.147, 10.082], [3.598, 0.368, 7.995], [8.024, 10.09, 8.739], [2.234, 6.715, 10.806], [5.343, 7.422, 12.459], [4.524, 2.376, 6.306], [1.084, 0.961, 6.074], [5.212, 10.276, 5.989], [9.383, 9.387, 6.185], [7.394, 0.298, 11.682], [3.518, 4.125, 13.958], [4.333, 10.178, 14.129], [1.238, 4.073, 6.172], [2.177, 0.593, 8.784], [4.113, 4.438, 7.963], [2.686, 9.92, 12.397], [6.049, 7.687, 5.975], [3.692, 7.212, 10.422], [2.629, 0.649, 5.593], [7.91, 9.859, 10.405], [9.928, 10.247, 13.356], [6.734, 9.429, 7.976], [9.28, 9.691, 7.791], [1.032, 0.646, 7.662], [8.037, 3.67, 9.693], [1.89, 3.026, 12.138], [1.292, 7.91, 11.464], [10.432, 10.447, 5.492], [4.257, 4.004, 6.405], [8.477, 0.37, 12.892], [8.615, 4.355, 12.312], [1.54, 9.561, 11.356], [4.068, 1.51, 11.918], [0.467, 5.274, 8.803], [4.336, 10.418, 12.455], [0.883, 4.765, 13.824], [4.648, 9.55, 11.028], [6.55, 6.152, 6.288], [5.426, 9.792, 23.696], [7.892, 8.373, 22.353], [2.876, 9.916, 23.809], [8.764, 1.624, 18.182], [1.917, 7.922, 15.198], [1.237, 9.948, 20.16], [9.88, 1.419, 16.386], [10.399, 9.944, 23.852], [9.728, 1.37, 23.499], [0.802, 1.082, 17.966], [0.115, 8.12, 21.735], [10.448, 0.656, 14.568], [9.495, 4.707, 23.366], [0.989, 2.982, 20.244], [5.408, 6.163, 18.744], [7.893, 6.383, 20.488], [7.123, 6.535, 16.57], [0.092, 4.96, 21.75], [2.988, 6.574, 23.737], [7.916, 4.521, 22.182], [5.112, 1.436, 19.771], [0.491, 3.032, 23.646], [8.361, 6.399, 23.827], [6.648, 9.978, 22.126], [8.864, 2.836, 20.45], [5.889, 3.328, 19.232], [5.27, 5.116, 21.626], [3.445, 9.008, 15.589], [5.456, 1.317, 21.89], [4.475, 8.058, 19.445], [4.131, 8.256, 23.247], [1.821, 3.028, 22.12], [7.668, 10.128, 18.451], [2.644, 8.283, 21.833], [1.532, 9.979, 22.203], [8.752, 8.154, 18.164], [4.183, 1.07, 23.5], [10.214, 1.522, 19.789], [0.924, 8.61, 17.992], [9.553, 8.048, 23.404], [0.301, 6.459, 23.708], [5.308, 8.272, 21.463], [2.721, 4.821, 21.892], [8.267, 2.543, 15.747], [5.708, 1.76, 24.508], [4.17, 4.658, 19.655], [6.296, 8.541, 18.64], [8.578, 2.979, 24.208], [6.857, 6.348, 22.309], [9.182, 4.763, 20.186], [7.967, 0.889, 22.778], [6.662, 0.101, 20.228], [4.25, 4.957, 23.401], [7.343, 6.696, 18.504], [4.667, 7.438, 15.085], [2.983, 0.258, 16.536], [8.21, 4.693, 18.36], [3.407, 3.034, 23.57], [3.931, 10.199, 19.469], [10.481, 6.318, 19.48], [3.646, 2.785, 20.154], [5.479, 6.786, 23.683], [2.661, 1.165, 21.978], [1.614, 6.483, 22.138], [7.148, 2.954, 17.659], [3.137, 6.529, 19.874], [5.939, 4.312, 24.188], [0.124, 1.079, 21.833], [2.217, 10.109, 18.302], [3.523, 8.346, 17.606], [10.277, 8.378, 19.573], [6.768, 2.826, 23.268], [9.453, 4.218, 14.703], [0.719, 7.035, 13.759], [9.822, 6.277, 15.255], [6.648, 0.491, 14.971], [5.75, 4.096, 12.656], [1.644, 6.332, 17.647], [3.453, 4.642, 17.693], [2.786, 2.718, 16.217], [5.185, 5.522, 16.308], [8.399, 10.178, 16.453], [8.6, 8.017, 15.755], [6.304, 5.735, 14.172], [9.805, 8.708, 13.835], [6.177, 1.067, 17.891], [6.97, 8.443, 14.38], [0.22, 10.284, 11.917], [5.816, 3.499, 16.298], [9.177, 10.092, 19.813]]}, "structure_after_r2SCAN": {"cell_angstrom": [10.5, 10.5, 30.0], "elements": "Si Si O O Si O Si O Si Si O O O O O O Si O O Si O O Si O O O O O Si O O O O Si O O Si Si O O Si O Si Si O O Si Si O O O O O O Si O O O O O O O Si O O Si O Si Si O O Si O O O O O O Hf O Hf O O O Hf O O O O O O O Hf O O Hf O O O Hf O Hf Hf Hf Hf O Hf O Hf Hf O Hf O O O O O Hf O O Hf Hf O O Hf Hf O O O O O O O O O Hf Hf O O O Hf O Hf Hf Sm Sm O Sr Sr Sr O Sr Sm O Sm O O O O O O O", "tags": "010100001110000111011110010011111110011000011100010101100011100111101110222111122111211111221222111121221221211221212112212121111211122211211112111111111111111111", "positions_angstrom": [[4.026, 0.804, 6.462], [8.811, 4.649, 10.715], [7.85, 9.579, 5.616], [8.175, 6.101, 10.259], [6.425, 9.243, 6.373], [7.815, 1.216, 8.829], [9.622, 6.257, 6.291], [5.628, 2.714, 9.109], [4.89, 7.995, 10.83], [3.019, 2.415, 11.093], [2.22, 5.651, 11.97], [0.784, 2.546, 5.771], [5.471, 4.987, 5.822], [0.204, 5.222, 5.59], [9.85, 6.064, 7.91], [6.182, 7.714, 9.914], [7.12, 2.365, 9.659], [1.705, 9.824, 9.666], [6.724, 6.075, 7.883], [6.766, 6.281, 9.487], [10.342, 4.621, 10.14], [3.744, 3.784, 10.567], [2.212, 4.314, 12.995], [9.876, 7.841, 5.944], [8.093, 5.905, 5.781], [5.969, -0.098, 12.354], [2.8, 4.302, 5.71], [1.184, 4.244, 7.783], [5.674, 7.154, 13.787], [7.078, 1.812, 11.184], [1.544, 6.309, 9.364], [2.296, 1.836, 9.782], [0.084, 2.848, 15.891], [4.783, 4.066, 9.373], [5.755, 5.142, 10.068], [3.598, 0.368, 7.995], [8.024, 10.09, 8.739], [2.29, 6.697, 10.72], [5.064, 7.505, 12.328], [4.524, 2.376, 6.306], [1.084, 0.961, 6.074], [5.212, 10.276, 5.989], [9.383, 9.387, 6.185], [7.335, 0.237, 11.607], [3.51, 4.146, 13.917], [4.167, 10.056, 13.883], [1.238, 4.073, 6.172], [2.177, 0.593, 8.784], [4.113, 4.438, 7.963], [2.513, 10.388, 12.152], [6.049, 7.687, 5.975], [3.736, 7.057, 10.186], [2.629, 0.649, 5.593], [7.916, 9.819, 10.366], [9.756, 10.024, 13.216], [6.734, 9.429, 7.976], [9.28, 9.691, 7.791], [1.032, 0.646, 7.662], [8.048, 3.653, 9.671], [1.93, 2.956, 12.137], [1.519, 7.964, 11.433], [10.432, 10.447, 5.492], [4.257, 4.004, 6.405], [8.35, 0.295, 12.859], [8.693, 4.344, 12.271], [1.472, 9.61, 11.247], [4.215, 1.594, 11.834], [0.467, 5.274, 8.803], [4.224, 10.43, 12.252], [0.905, 4.6, 13.85], [4.362, 9.506, 10.837], [6.55, 6.152, 6.288], [5.039, 9.468, 23.315], [7.505, 8.049, 21.972], [2.49, 9.592, 23.428], [8.372, 1.392, 17.885], [1.676, 8.07, 14.62], [0.874, 9.55, 19.787], [9.573, 1.131, 16.152], [10.012, 9.62, 23.471], [9.341, 1.045, 23.118], [0.414, 0.728, 17.679], [-0.275, 7.786, 21.361], [10.376, 0.328, 14.451], [9.108, 4.383, 22.985], [0.574, 2.708, 19.855], [4.982, 5.856, 18.388], [7.512, 6.056, 20.117], [6.868, 6.116, 16.239], [-0.294, 4.647, 21.374], [2.601, 6.249, 23.356], [7.529, 4.197, 21.801], [4.69, 1.113, 19.386], [0.105, 2.708, 23.264], [7.974, 6.075, 23.446], [6.261, 9.653, 21.745], [8.462, 2.505, 20.181], [5.408, 3.007, 18.727], [4.89, 4.773, 21.238], [3.243, 8.86, 15.293], [5.069, 0.993, 21.509], [4.062, 7.743, 19.079], [3.744, 7.931, 22.866], [1.434, 2.704, 21.739], [7.285, 9.808, 18.151], [2.257, 7.958, 21.452], [1.146, 9.655, 21.822], [8.289, 7.86, 17.927], [3.796, 0.745, 23.119], [9.809, 1.228, 19.464], [0.439, 8.286, 17.57], [9.166, 7.724, 23.023], [-0.086, 6.135, 23.327], [4.922, 7.954, 21.07], [2.334, 4.496, 21.511], [7.986, 2.255, 15.407], [5.322, 1.435, 24.127], [3.742, 4.339, 19.311], [5.86, 8.228, 18.219], [8.192, 2.655, 23.827], [6.47, 6.023, 21.928], [8.79, 4.421, 19.836], [7.58, 0.565, 22.397], [6.255, -0.201, 19.845], [3.864, 4.632, 23.02], [6.911, 6.36, 18.168], [4.405, 7.22, 14.846], [2.71, 0.032, 16.3], [7.791, 4.322, 18.028], [3.02, 2.709, 23.189], [3.534, 9.89, 19.107], [10.074, 5.995, 19.098], [3.256, 2.466, 19.851], [5.093, 6.461, 23.302], [2.274, 0.84, 21.597], [1.228, 6.159, 21.758], [6.771, 2.631, 17.257], [2.714, 6.207, 19.507], [5.552, 3.988, 23.806], [-0.237, 0.757, 21.46], [1.801, 9.739, 17.944], [3.064, 8.036, 17.26], [9.884, 8.047, 19.223], [6.381, 2.502, 22.887], [9.276, 4.058, 14.598], [0.463, 6.842, 13.412], [9.851, 6.099, 15.257], [6.402, 0.226, 14.804], [5.798, 3.493, 13.029], [1.177, 5.954, 17.254], [3.049, 4.291, 17.352], [2.452, 2.405, 15.887], [4.743, 5.194, 15.936], [8.175, 9.944, 16.219], [8.397, 7.751, 15.575], [6.13, 5.615, 13.774], [9.453, 8.482, 13.555], [5.831, 0.736, 17.464], [6.687, 8.3, 14.254], [0.034, 10.079, 11.778], [5.543, 3.126, 15.706], [8.807, 9.796, 19.487]]}, "notes_on_the_results": {"known_limit": "Where our DFT code holds a lanthanide's 4f shell in the core, it uses pslibrary's PAW files with an added f projector. That projector was set by agreement with VASP, so a repeat in VASP isn't wholly independent. "}, "run_times": ["melt and quench of 2 cells with the learned potential PET-MAD, 64 runs (162 atoms): 2,085 to 5,682 s each on 4 vCPUs (AMD EPYC, Intel Xeon).", "r²SCAN relaxation in our DFT code, 128 runs (162 atoms): 158 to 825 s each on 16 vCPUs (AMD EPYC, Intel Xeon).", "HSE06 single point in our DFT code, 4 runs (162 atoms): 717 to 1,024 s each on 16 vCPUs (Intel Xeon)."]}